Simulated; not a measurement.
{"formula": "Hf2Cu", "space_group": "I4/mmm", "property": "Bader charges", "method": {"name": "r²SCAN, with Bader's analysis of the density", "program": "our DFT code", "known_error": "In our tests on over 100 crystals, our DFT code's and VASP's mean charges of an element differed by 0.01 e in the median, and by about 0.3 e at most, in perchlorates, where our DFT code's match a calculation with all the electrons."}, "notes": ["A Bader charge is not an oxidation state: in a salt it's usually smaller, and in an alloy it also counts how the atoms share the space.", "Our own script averages the atoms' charges, and gives any maximum of the density on a bond between two like atoms of a non-metal or metalloid to those atoms.", "Electrons between the atoms, as in an electride, count as an atom's unless the density has a maximum there.", "The values leave out spin–orbit coupling."], "caution": "Some of these results are doubtful; see the notes after them.", "values": {"mean_charges_e": {"Hf": null, "Cu": -1.22}, "mean_basin_volumes_Å3": {"Hf": 17.8, "Cu": 18.8}, "electrons_outside_the_atoms_per_formula_unit": null}, "structure": {"cell": {"a": 3.159, "c": 11.143}, "sites": [["Hf", "4e", 0, 0, 0.344], ["Cu", "2a", 0, 0, 0]], "relaxed_in": "r²SCAN", "starting_structure": "a measured one from the Crystallography Open Database"}, "ground_state": {"method": "r²SCAN", "program": "our DFT code", "energy_above_hull_meV_per_atom": 0, "magnetic_order": "none"}, "notes_on_the_results": {"notes": ["The density has maxima away from the nuclei, whose 0.27 electrons per formula unit belong to no atom.", "Some are so faint that a small change of the density could remove them. Hf has +0.74 e with them and about +0.61 without, so its charge is not settled.", "The basins leave out 2% of the cell, where the density is under 0.001 electrons per bohr³ or belongs to no atom."]}, "run_times": {"this_property": ["Our DFT code, r²SCAN single point with Bader charges (3 atoms, 3,888 k-points): 22 s on 4 vCPUs (AMD EPYC)."]}}